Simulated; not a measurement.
{"formula": "Ag2Cr2O7", "space_group": "P-1", "property": "band gap under pressure", "method": {"name": "r²SCAN, from cells of slightly less and more volume with the shape and atoms relaxed, at 0 K", "program": "dft", "known_error": "In our tests of r²SCAN on nine mostly stiff crystals without moments, the gap's dE/d ln V was on average 1.0 eV from the measured one and its dE/dP 7 meV per GPa, though a soft crystal's error per GPa can be many times that."}, "notes": ["The remaining notes are on the crystal's structure and ground state.", "The gap in r²SCAN is typically 20 to 30% too narrow, by our tests."], "caution": "Some of these results are doubtful; see the notes after them.", "structure": {"cell": {"a": 6.529, "b": 6.843, "c": 7.091, "alpha": 91.83, "beta": 112.16, "gamma": 94.39}, "sites": [["Ag", "2i", 0.2327, 0.1306, 0.4544], ["Ag", "2i", 0.2549, 0.6505, 0.181], ["Cr", "2i", 0.2555, 0.1594, 0.9809], ["Cr", "2i", 0.3, 0.6559, 0.6852], ["O", "2i", 0.0463, 0.6394, 0.6637], ["O", "2i", 0.1278, 0.3508, -0.0031], ["O", "2i", 0.1666, 0.0674, 0.7485], ["O", "2i", 0.231, 0.0016, 0.1398], ["O", "2i", 0.343, 0.7955, 0.5174], ["O", "2i", 0.3882, 0.4424, 0.6659], ["O", "2i", 0.4609, 0.7566, 0.9358]], "relaxed_in": "r²SCAN", "starting_structure": "a measured one from the Crystallography Open Database"}, "values": {"gap_slope_with_pressure_meV_per_GPa": null, "gap_slope_with_log_volume_eV": null, "least_direct_gap_slope_with_log_volume_eV": 1.6, "hydrostatic_bulk_modulus_GPa": 36.6}, "ground_state": {"method": "r²SCAN", "program": "dft", "energy_above_hull_meV_per_atom": 0, "band_gap_eV": 1.46, "magnetic_order": "none"}, "notes_on_the_results": {"notes": ["With 2% less and more volume (steps of 0.02 in ln V), and the shape and atoms relaxed, the pressure changes by +0.79 and −0.67 GPa, which is a bulk modulus of 36.6 GPa. Each 1% of volume changes a by 0.88%, b by 0.20% and c by 0.21%, and the angles too.", "The r²SCAN gap changes by −27 meV when squeezed and by +15 meV when stretched. Those make no single slope, as the bottom of the conduction bands moves to another k-point when stretched. The squeezed side alone gives a dE/d ln V of 1.33 eV and the stretched side 0.75, and neither counts as a result.", "The least direct gap changes by −33 meV when squeezed and by +32 meV when stretched, so its dE/d ln V is 1.60 eV and its dE/dP is −43.9 meV per GPa."]}, "run_times": {"this_property": ["r²SCAN relaxation in a fixed cell, 11 runs (22 atoms, 150 k-points): from 26 s (2 steps) to 94 s (6 steps) on 16 vCPUs (AMD EPYC), summing to 9.3 min.", "r²SCAN single point with band energies, 3 runs (22 atoms, 36 k-points): from 11 s to 15 s (both of those: bands at 73 k-points) on 16 vCPUs (AMD EPYC), summing to 37 s.", "Together these used 2.7 vCPU-hours."]}}